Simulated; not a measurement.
{"step": "CHNH2* → CHNH* + H*", "face": "C54-TiSi₂(131)", "about": "Part of a network of reactions for the thermal atomic layer deposition of TiSi2 on itself. The slab was cut from the crystal at rev-vdW-DF2's lattice (a = 4.805, b = 8.267, c = 8.541 Å), and is 7.5 Å thick, with its lowest 50% of atoms held and Si and Ti outermost. In rev-vdW-DF2 its surface energy is 10% above that of the lowest face that was tried, (111), at chemical potentials midway between those of the film's equilibria with its two neighbouring solids. In rev-vdW-DF2's tests of this slab with Cl, CO and an adatom, a finer k-mesh than the energies' moved an energy of adsorption by up to 0.01 eV (0.8%), a wider cell (where the site was the same) by 0.008 eV (0.5%), and more held layers by 0.01 eV (0.7%), where the percentages are of those energies' mean size. By rev-vdW-DF2's static energies this ending would take up more Si even at the film's Si-poor limit, so a lone fragment here binds to a face that would probably be partly covered. The film is taken to be this form of the crystal, though it may grow in another, or be amorphous.", "method": "Plane-wave PAW DFT in our DFT code. rev-vdW-DF2 made the structures and vibrations, from starts that learned potentials proposed, and r²SCAN+rVV10, optB88-vdW and RPBE are single points on those structures. optB88-vdW is close kin to rev-vdW-DF2, so their agreement shows little, and RPBE has no dispersion, so it binds large fragments too weakly. A star marks what is adsorbed. Each fragment is alone in its cell on a clean face, where a film that grows is crowded and rough. Energies are electronic, with no zero-point energy unless they say so. The slab is Ti24Si48, with its lowest 36 atoms held, in a cell of 1.11 nm² by 22.5 Å, with a dipole correction. Its k-mesh is 2×2 shifted for structures and 3×3 shifted for energies, which are extrapolated from a Gaussian smearing of 0.2 eV. Each energy had a search for lower electronic states. rev-vdW-DF2's also tested for a magnet, and the other methods have spin only where it found one. Wavenumbers are with the slab held still, so by the reduced mass the stretch of a bond to one of its atoms is too low, by up to about half where that atom is much the lighter. Reactants and products are each at their lowest found, and apart, from runs that aren't among those timed here. Atoms count as bonded within 1.22 times the sum of their covalent radii plus 0.1 Å, and hollows of different stacking aren't told apart.", "search": "The learned potential PET-MAD began 18 scans and 40 guesses with the bonds half made, and refined the lowest, which it also tried at 24 other places. Another learned potential climbed from 32 copies of the lowest tops. DFT tried 2 of the lowest paths, and a lower one may exist. Moves between sites and conformers are taken to be faster than the step. One calculator jumped between all these structures, which is the likely cause of any warning on its trajectory's energy.", "known_errors": ["Against 15 barriers of small molecules on Ru, Rh, Ir and NiAl, derived from measurements (three are those of functionals that match molecular beams, one of them RPBE), the mean absolute error was 0.41 eV (46% of the mean size) in rev-vdW-DF2, 0.50 (55%) in r²SCAN+rVV10, 0.35 (39%) in optB88-vdW and 0.16 (18%) in RPBE. On average rev-vdW-DF2 put the 7 from the gas 0.56 eV (77%) too low, the 5 splittings on the surface 0.29 eV (31%) too low and the 3 recombinations 0.28 eV (22%) too high. In rev-vdW-DF2, 29 differences between them of over 0.2 eV (0.87 on average) were 58% off, and 86% had the right sign. So rev-vdW-DF2 missed our pass mark (0.2 eV and 25%, with differences under 50% off and 85% right in sign). RPBE met it. Trends between faces are barely tested. No measured case had a halogen, a precursor or a large ligand, or was on Mo or a silicide.", "A random 162 steps were searched again on PET-MAD alone, about three times as hard and from another seed. In rev-vdW-DF2 its top was over 0.1 eV lower (about 14% of a typical barrier) in 24, and that much higher in 11. Only 10 of the lower ones were converged saddles that lead to the products, and those were at most 0.5 eV lower.", "As a test of the program alone, VASP made r²SCAN+rVV10 single points on the same structures for 1099 steps of smaller fragments without spin. Its barriers differed from our DFT code's by a mean 0.004 eV (0.6% of their mean size), and by at most 0.03."], "outcome": "The top is a saddle that was converged on DFT's forces, with a negative curvature along its mode. DFT relaxations from its two sides gave the structures before and after it. Those could stop at 0.05 eV/Å, so either may be a shelf and no true minimum.", "top_above_the_reactants_eV": {"rev-vdW-DF2": 1.03, "r²SCAN+rVV10": 1.1, "optB88-vdW": 1.06, "RPBE": 1.08, "range": "0.07 eV, 7% of their mean size (0.07 eV without RPBE)"}, "reaction_energy_eV": {"rev-vdW-DF2": -0.08, "r²SCAN+rVV10": -0.04, "optB88-vdW": -0.09, "RPBE": -0.01, "range": "0.08 eV, of values near zero (0.05 eV without RPBE)", "signs": "too near zero to tell"}, "rates": {"about": "By transition-state theory, at kT/h over the highest in free energy of the top and the two sides, with no tunnelling, diffusion or count of equivalent paths. Where two fragments meet, a constant is per site, and is to be multiplied by both coverages. The adsorbate's atoms vibrate harmonically on a rigid slab, with imaginary modes and those under 50 cm⁻¹ raised to that, which understates the entropy of what is loosely bound.", "°C": [200, 300, 400], "forward": {"rev-vdW-DF2_zero_point_change_to_the_top_eV": -0.2, "rev-vdW-DF2_prefactor_over_the_top_at_300_°C_per_s": "5.6e+12", "log10_rate_constant_per_s": {"rev-vdW-DF2": [3.8, 5.4, 6.6], "r²SCAN+rVV10": [3.0, 4.8, 6.0], "optB88-vdW": [3.5, 5.1, 6.3], "RPBE": [3.2, 4.9, 6.2], "range": [0.8, 0.6, 0.6], "range_without_RPBE": [0.8, 0.6, 0.6]}}, "backward": {"rev-vdW-DF2_zero_point_change_to_the_top_eV": -0.07, "rev-vdW-DF2_prefactor_over_the_top_at_300_°C_per_s": "1.3e+13", "log10_rate_constant_per_s": {"rev-vdW-DF2": [2.0, 4.0, 5.4], "r²SCAN+rVV10": [1.6, 3.6, 5.1], "optB88-vdW": [1.6, 3.6, 5.1], "RPBE": [2.2, 4.2, 5.6], "range": [0.6, 0.6, 0.5], "range_without_RPBE": [0.4, 0.4, 0.3]}}}, "in_rev-vdW-DF2": {"apart": {"CHNH2*": "C to 1 Si and 2 Ti; N to 1 Ti", "CHNH*": "C to 1 Si and 1 Ti; N to 1 Si and 1 Ti", "H*": "H to 2 Ti"}, "along_the_path": {"before": {"eV_against_the_top_on_the_structures_mesh": -1.04, "parting_N3–H5_Å": 1.02, "bonded": "C to 1 Si and 2 Ti; N to 1 Ti"}, "top": {"eV_against_the_top_on_the_structures_mesh": 0.0, "parting_N3–H5_Å": 1.44, "bonded": "C to 1 Si and 2 Ti; N to 1 Ti; H to 1 Si and 1 Ti"}, "after": {"eV_against_the_top_on_the_structures_mesh": -0.56, "parting_N3–H5_Å": 2.42, "bonded": "C to 1 Si and 2 Ti; H to 1 Ti; N to 1 Ti; H to 1 Si and 1 Ti"}}, "at_the_top": {"bonds_to_the_slab_Å": {"C1–Si(s)": [1.91], "C1–Ti(s)": [2.2, 2.31], "N3–Ti(s)": [2.01], "H5–Si(s)": [1.85], "H5–Ti(s)": [1.86]}, "own_bonds_Å": {"C1–H2": 1.12, "C1–N3": 1.42, "N3–H4": 1.02}, "bader_charge_e": -1.41, "bader_charges_e": {"C1": -0.72, "H2": 0.03, "N3": -1.05, "H4": 0.39, "H5": -0.05}, "work_function_eV": {"clean": 4.38, "with_it": 4.06}, "d_band_centre_of_the_bonded_atoms_when_clean_eV": 1.09, "largest_move_of_a_slab_atom_Å": 0.32, "wavenumbers_cm-1": "1163i 239 300 351 464 485 601 643 910 1035 1102 1195 1443 2775 3389", "structure_Å": "C1 0.00 0.00 1.11; H2 -0.25 -0.98 1.59; N3 -0.53 1.14 1.78; H4 -0.14 1.41 2.68; H5 0.05 2.20 1.00; Ti(s) -0.38 -1.38 -0.57; Ti(s) -1.35 1.51 -0.02; Si(s) 1.53 0.28 0.01; Si(s) 0.85 2.77 -0.58"}}, "run_times": ["a search for a fragment's poses with the learned potential PET-MAD (77 atoms): 188 s on 16 vCPUs (AMD EPYC).", "a search for a step's saddles with the learned potential PET-MAD (77 atoms): 523 s on 16 vCPUs (Intel Xeon).", "rev-vdW-DF2 search for a saddle and its ends in our DFT code, with the learned potential PET-MAD choosing the steps (77 atoms): 846 s on 16 vCPUs (Intel Xeon).", "rev-vdW-DF2 relaxation of a slab in our DFT code (72 atoms): 31 s on 16 vCPUs (AMD EPYC).", "rev-vdW-DF2 single point on a slab in our DFT code, with a search for lower electronic states, 3 runs (72 to 77 atoms): 17 to 373 s each on 16 vCPUs (AMD EPYC, Intel Xeon).", "r²SCAN+rVV10 single point on a slab in our DFT code, with a search for lower electronic states, 2 runs (72 to 77 atoms): 92 to 97 s each on 16 vCPUs (AMD EPYC).", "optB88-vdW single point on a slab in our DFT code, with a search for lower electronic states, 2 runs (72 to 77 atoms): 41 to 54 s each on 16 vCPUs (AMD EPYC, Intel Xeon).", "RPBE single point on a slab in our DFT code, with a search for lower electronic states, 2 runs (72 to 77 atoms): 26 to 38 s each on 16 vCPUs (AMD EPYC, Intel Xeon).", "searches for saddles and their ends with a learned potential, and not DFT (77 atoms): 17 s on one shared H100.", "rev-vdW-DF2 force constants of an adsorbate by finite differences in our DFT code (77 atoms): 442 s on 16 vCPUs (Intel Xeon)."]}